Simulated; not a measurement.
{"formula": "RbBaNpO4", "space_group": "I4mm", "property": "Mössbauer parameters", "of": {"nucleus": "237Np"}, "method": {"name": "r²SCAN", "program": "dft", "known_error": "In our tests its isomer shifts missed 6 measured ones by 6 mm/s on average, of a range of 92."}, "notes": ["The parameters are for atoms at rest. They are calculated with harder PAW data than usual. Velocities are for the γ ray of 59.54 keV. They are calculated without the U, on the structure and in the magnetic order that r²SCAN+U gave. The coupling is eQVzz, for the ground level's tabulated quadrupole moment Q of +3886 mb (Stone, IAEA, INDC(NDS)-0833, 2021).", "The isomer shift is against NpAl₂, from the density at the nucleus by a straight line that is fitted to the measured shifts of 6 sites. So few sites, of which only one is in a metal, make the known error itself unsure. The one of Np(VI) was missed by 16 mm/s when it was left out of the fit. We haven't compared this nucleus's calculated couplings with measured ones.", "Spin–orbit coupling is left out, which can move the gradients at and beside Np. In our tests it moved some heavy elements' by next to nothing, and Bi's in Bi₂Se₃ by over half.", "The gradients are those of the magnetic state, whose order, uneven filling of the orbitals or slight distortion can give a site a gradient or an asymmetry that the structure's symmetry forbids.", "The remaining notes are on the crystal's structure and ground state.", "The ground state's moments on neptunium are the spins alone, without the orbital moments that spin–orbit coupling brings. The real moments on neptunium, and their order, may be quite different, or they may vanish.", "With spin–orbit coupling a gap in r²SCAN+U is usually too narrow, so it needn't be nearer the real one than the gap without.", "r²SCAN+U can choose the wrong magnetic order, or give one to a crystal that really has none."], "caution": "The crystal's structure or ground state is in some doubt; see the notes after the results.", "structure": {"cell": {"a": 4.441, "c": 13.312}, "sites": [["Rb", "2a", 0, 0, 0], ["Ba", "2a", 0, 0, 0.291], ["Np", "2a", 0, 0, 0.6443], ["O", "2a", 0, 0, 0.4935], ["O", "2a", 0, 0, 0.7956], ["O", "4b", 0, 0.5, 0.158]], "relaxed_in": "r²SCAN+U (U = 1 eV on Np)", "starting_structure": "a calculated one from the Alexandria database"}, "values": {"sites": {"Np": {"isomer_shift_mm_per_s": -36, "quadrupole_coupling_mm_per_s": null}}}, "ground_state": {"method": "r²SCAN+U", "program": "dft", "energy_above_hull_meV_per_atom": 0, "magnetic_order": "antiferromagnetic", "kind_of_order_is_decided_in_this_method": false}, "notes_on_the_results": {"notes": ["At Np the calculation gives a quadrupole coupling eQVzz of +33.50 mm/s, from Vzz = +17.1 at 13° to its shortest bond (to O) and η = 0.23, with Vzz in 10²¹ V/m².", "No quadrupole coupling is given as a value, since the f shell may be partly filled, and this calculation can't be relied on for which of its orbitals are filled.", "No hyperfine field is given, since at Np it usually comes mostly from the 5f electrons' orbital moment, which needs spin–orbit coupling.", "The remaining notes are on the crystal's structure and ground state.", "The magnetic order is undecided, since the lowest states are too close to rank with confidence.", "The gap depends on the order: in r²SCAN+U and on the same k-points, another state, with a net moment of 2.0 μB per formula unit, has a gap that is 0.61 eV narrower.", "An order of the f orbitals strains the crystal by up to 0.3% and shifts atoms by up to 0.04 Å, which is averaged out in the structure that is given.", "The electrons with a U may settle in several states, and this is the lowest that a search found in this cell."]}, "run_times": {"this_property": ["r²SCAN single point, 2 runs (28 atoms, spin-polarised): 33 s (20 k-points) and 2.4 min (72 k-points) on 16 vCPUs.", "r²SCAN single point with electric field gradients (28 atoms, 72 k-points, spin-polarised, 800 eV cutoff): 5.3 min on 16 vCPUs (AMD EPYC).", "Together these used 2.2 vCPU-hours."]}}